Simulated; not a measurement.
{"formula": "EuYSi4N7", "space_group": "P6_3mc", "property": "relaxed structure and formation energy", "method": {"name": "r²SCAN", "program": "dft", "known_error": "On compounds other than oxides and halides in our tests, it missed measured formation enthalpies by 0.06 eV per atom and volumes by 1.6% on average. Its competing phases and elements may have used any of our builds. Put on one zero, their energies agreed within 0.13 meV per atom in nine of ten, but about one magnetic run in fifty ended in another state."}, "notes": ["The hull is built from a list of measured and predicted phases of these elements, in the same method. Most of those were relaxed by a learned potential and then loosely by DFT, which in a few left the potential's cell as it was.", "In our tests the cohesive energies of 22 transition metals missed by 0.4 eV per atom on average, and a compound carries its elements' errors in proportion.", "A label such as Si1 counts that element's sites, in the structure's order.", "Our list of phases has no other structure of this formula, so none was compared.", "r²SCAN can make the volume of a compound of divalent Eu 5% too small.", "r²SCAN can choose the wrong magnetic order, or give one to a crystal that really has none."], "caution": "Some of these results are doubtful; see the notes after them.", "structure": {"cell": {"a": 6.009, "c": 9.809}, "sites": [["Eu", "2b", "1/3", "2/3", 0], ["Y", "2b", "1/3", "2/3", 0.3672], ["Si", "2a", 0, 0, 0.4431], ["Si", "6c", 0.1736, 0.8264, 0.6764], ["N", "2a", 0, 0, 0.2526], ["N", "6c", 0.1527, 0.8473, 0.5037], ["N", "6c", 0.4886, 0.5114, 0.7276]], "relaxed_in": "r²SCAN", "before_relaxation": {"source": "a calculated one from the Materials Project", "space_group": "P6_3mc", "cell": {"a": 6.046, "c": 9.884}, "sites": [["Eu", "2b", "1/3", "2/3", 0], ["Y", "2b", "1/3", "2/3", 0.3653], ["Si", "2a", 0, 0, 0.441], ["Si", "6c", 0.1736, 0.8264, 0.6741], ["N", "2a", 0, 0, 0.2506], ["N", "6c", 0.153, 0.847, 0.5014], ["N", "6c", 0.489, 0.511, 0.7251]]}}, "values": {"formation_energy_eV_per_atom": -1.457, "energy_above_hull_meV_per_atom": 6, "cohesive_energy_eV_per_atom": 5.96, "band_gap_eV": 0.97, "gap_is_direct": true, "least_direct_gap_eV": 0.97, "density_g_per_cm3": 4.89, "volume_Å3_per_atom": 11.8, "magnetic_order": "ferromagnetic", "kind_of_order_is_decided_in_this_method": false, "net_moment_μB_per_formula_unit": 7.0, "dimensions_of_bonding": 3, "is_polar": true, "nearest_neighbours_Å": {"Si–N": 1.7, "Y–N": 2.3, "Eu–N": 2.9}, "neighbours": {"Eu": "12 N (3 at 2.90, 6 at 3.01 and 3 at 3.12 Å), 12 Si (6 at 3.47, 3 at 3.51 and 3 at 3.58 Å) and 4 Y (1 at 3.60 and 3 at 3.71 Å) [EuN₁₂ anticuboctahedron]", "Y": "6 N (3 at 2.30 and 3 at 2.31 Å), 12 Si (3 at 3.46, 6 at 3.54 and 3 at 3.55 Å) and 4 Eu (1 at 3.60 and 3 at 3.71 Å) [YN₆ octahedron]", "Si1": "4 N (3 at 1.70 and 1 at 1.87 Å) [SiN₄ tetrahedron, uneven bonds]", "Si2": "4 N (1 at 1.71, 2 at 1.72 and 1 at 1.96 Å) [SiN₄ tetrahedron, uneven bonds]", "N1": "4 Si (1 at 1.87 and 3 at 1.96 Å)", "N2 and N3": "2 Si at 1.70 to 1.72 Å (114 to 118° apart), 1 Y at 2.30 to 2.31 Å and 2 Eu at 2.90 to 3.12 Å"}, "shortest_distances_of_other_pairs_Å": {"Si–Si": 2.88}, "lowest_mixture_of_other_formulas": [{"formula": "Eu2Si5N8", "space_group": "Pmn2_1", "share_of_atoms": 0.577, "formation_energy_eV_per_atom": -1.382}, {"formula": "Y3Si6N11", "space_group": "P4bm", "share_of_atoms": 0.385, "formation_energy_eV_per_atom": -1.534, "structure_is_from": "the Materials Project"}, {"formula": "YN", "space_group": "Fm-3m", "share_of_atoms": 0.038, "formation_energy_eV_per_atom": -1.959, "structure_is_from": "the Materials Project"}], "energy_above_that_mixture_meV_per_atom": 6}, "notes_on_the_results": {"notes": ["A learned potential took the relaxation's first steps, and DFT finished it. Its relaxation looked for no distortion of lower symmetry, except any that an order of spins or orbitals brings. A separate calculation of its harmonic phonons, in the same method, gave an imaginary mode. That may mean that the crystal would distort at 0 K, but in a metal or a magnet it can also be only an error of that calculation. These values are for the structure as given.", "Through its 12 N, Eu shares faces with 4 Y, edges with 12 Si, and corners with 12 Eu. Through its 6 N, Y shares faces with 4 Eu, and corners with 12 Si. Through its 4 N, each Si shares edges with 3 Eu, and corners with 3 Y and 6 Si (Si–N–Si 106 to 118°).", "The formation energy is relative to distorted bcc Eu (antiferromagnetic in r²SCAN), hcp Y (ferromagnetic in r²SCAN, unlike the real metal; the moments lower that metal by about 40 meV per Y atom), diamond Si and N₂ molecules.", "The relaxed crystal is itself among the listed phases, one from the Materials Project, and the Materials Project or the COD lists a sample in its space group.", "The magnetic order is undecided, since the lowest states are too close to rank with confidence.", "The gap depends on the order: in r²SCAN and on the same k-points, another state, with opposed spins and no net moment, has a gap that is 0.07 eV wider.", "The band gap is direct, at Γ. Both edges of the gap belong to the majority spin. r²SCAN puts europium's filled 4f states too high, so the real gap may be much wider than r²SCAN's."]}, "run_times": {"relaxation_and_ground_state": ["The learned potential PET-OMat, first guess at the structure, which DFT may not use (26 atoms): 8 s on 4 vCPUs (Intel Xeon).", "r²SCAN single point, 4 runs (26 atoms, spin-polarised): from 21 s (48 k-points, light settings) to 47 s (48 k-points) on 4 vCPUs (AMD EPYC), summing to 1.9 min.", "r²SCAN single point, 6 runs (spin-polarised): from 18 s (26 atoms, 144 k-points) to 46 s (52 atoms, 72 k-points) on 16 vCPUs (AMD EPYC), summing to 2.6 min.", "r²SCAN relaxation (26 atoms, 75 k-points, spin-polarised, 7 steps): 24 s on 16 vCPUs (AMD EPYC).", "r²SCAN single point with band energies, 2 runs (26 atoms, 144 k-points, spin-polarised): 21 s (bands at 3 k-points) and 34 s (bands at 60 k-points) on 16 vCPUs (AMD EPYC).", "Together these used 71 vCPU-minutes."]}}